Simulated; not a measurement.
{"formula": "LaNiP", "space_group": "P6_3/mmc", "property": "vacancy", "of": {"defect": "La vacancy", "site": ["La", "2b", 0, 0, 0.25], "charge": 0}, "method": {"name": "r²SCAN supercell, relaxed in a fixed cell", "program": "dft", "known_error": "In 25 pure metals the vacancy's energy was 0.3 eV from the measured one on average and up to 1.1 eV off; no alloy or metallic compound was checked, and of magnetic compounds only two oxides, whose O vacancies were 0.3 and 0.9 eV too high."}, "notes": ["It is in a supercell of 84 atoms that repeats every 10.6 Å.", "In the compound the chemical potential of La is at most its element's, and wherever it is lower, the vacancy costs less by as much.", "An element's sites are numbered in the order in which the structure lists them."], "structure": {"cell": {"a": 4.014, "c": 16.477}, "sites": [["La", "2a", 0, 0, 0], ["La", "2b", 0, 0, 0.25], ["Ni", "4f", "1/3", "2/3", 0.1236], ["P", "4f", "1/3", "2/3", 0.6255]], "relaxed_in": "r²SCAN", "starting_structure": "a calculated one from the Materials Project"}, "values": {"formation_energy_with_its_atom_put_in_its_element_eV": 4.07, "the_same_with_no_atom_moved_eV": 4.34, "element_as": "double hcp La (space group P6_3/mmc)", "change_of_net_moment_muB": 0.0}, "ground_state": {"method": "r²SCAN", "program": "dft", "energy_above_hull_meV_per_atom": 11, "magnetic_order": "none"}, "notes_on_the_results": {"notes": ["Of the sites that DFT relaxed, the cheapest is La2.", "Relaxing moves the nearest atoms: 6 P by 0.07 Å outwards; 6 Ni by 0.02 Å inwards.", "A learned potential (PET-OMat) gave DFT its first guesses, and found no other low minimum by pushing the atoms around this vacancy. Also relaxed: La1, at the same energy (its largest move is La's 0.08 Å).", "The remaining notes are on the crystal's structure and ground state.", "The crystal lies 11 meV per atom above another structure of this formula, in space group P6_3/mmc too but with its atoms arranged differently."]}, "run_times": {"this_property": ["The learned potential PET-OMat, relaxations of a supercell with a vacancy (83 atoms, 2 defect positions): 36 s on 16 vCPUs (Intel Xeon).", "r²SCAN relaxation in a fixed cell, 3 runs (18 k-points, 4 steps): from 1.7 min (83 atoms) to 2.1 min (84 atoms) on 16 vCPUs (Intel Xeon), summing to 5.5 min.", "r²SCAN single point, 9 runs: from 22 s (12 atoms, 1,008 k-points) to 7.1 min (83 atoms, 144 k-points) on 16 vCPUs (Intel Xeon), summing to 25 min.", "r²SCAN single point (12 atoms, 126 k-points): 19 s on 4 vCPUs (Intel Xeon).", "Together these used 8.3 vCPU-hours.", "Its runs, timed or not, include those on the perfect crystal, but not any shared ones behind its element's energy."]}}